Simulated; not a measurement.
{"formula": "BeSe", "space_group": "P6_3mc", "property": "point defect", "of": {"defect": "Se vacancy"}, "method": {"name": "HSE06 supercell at one k-point, with the atoms held where r²SCAN left them after a search in PBEsol, and corrected for its size", "program": "VASP 6.6.1, with our DFT code for the band gap and the permittivities, and pydefect 0.10.1 for the correction", "known_error": "Seven anion vacancies' levels were 0.5 eV from measured ones on average."}, "notes": ["Charges from +2 to −4 were calculated, in a supercell of 56 atoms whose images lie 9.6 Å apart. There, at one mean-value k-point, away from Γ, VASP relaxed 23 defect structures with PBEsol, and then, with r²SCAN, the best at each charge that the defect held. A relaxation stops, often at its first step in the second functional, once it is predicted to gain under 4 meV more in the first or 8 meV in the second, and that gain is counted. One that runs out of steps may have up to 50 meV left. The size correction (after Kumagai and Oba) uses a static permittivity of 7.3 to 7.7 by axis.", "VASP then ran HSE06 on six of the defect's structures and on the perfect cell, with the atoms held. Those are the states that were stable in r²SCAN or might become so, and the hybrid hasn't tested any other charge. The valence-band top is the perfect cell's highest level, moved by r²SCAN's step from its k-point to the true top, and the gap of 4.1 eV is HSE06's by our DFT code.", "The remaining notes are on the crystal's structure and ground state.", "The gap in r²SCAN is typically 20 to 30% too narrow, by our tests."], "caution": "Some of these results are doubtful; see the notes after them.", "values": {"host_band_gap_eV": 4.12, "stable_charges": [2, 0, -2], "further_charges_may_be_stable": true, "transition_levels": [{"charges": "+2/0", "above_valence_band_eV": 1.73, "below_conduction_band_eV": 2.39}, {"charges": "0/-2", "above_valence_band_eV": 3.31, "below_conduction_band_eV": 0.81}]}, "structure": {"cell": {"a": 3.64, "c": 6.004}, "sites": [["Be", "2b", "1/3", "2/3", 0], ["Se", "2b", "1/3", "2/3", 0.3738]], "relaxed_in": "r²SCAN", "starting_structure": "a calculated one from the Alexandria database"}, "ground_state": {"method": "r²SCAN", "program": "our DFT code", "energy_above_hull_meV_per_atom": 7, "magnetic_order": "none"}, "notes_on_the_results": {"notes": ["The study in r²SCAN has these doubts. A charge more negative than −2 would be unusual for this defect, and isn't counted. Whether a charge more negative than −2 is stable isn't known, since that turns on an energy that this method can't give. The hybrid ran only on its structures, so a level beside a charge of −3 isn't settled here either.", "As the Fermi level rises through the gap, the defect's charge seems to go from +2 to 0, then −2, then −3. (+2/0) lies 1.73 eV above the valence-band top and 2.39 eV below the conduction-band bottom. It takes more than one electron at once, but there the charge +1 lies 0.01 eV higher, so near that a negative U isn't shown. (0/−2) lies 3.31 eV above the valence-band top and 0.81 eV below the conduction-band bottom. It takes more than one electron at once (negative U), and there the charge −1 lies 0.18 eV higher. (−2/−3) isn't settled, and came out 3.88 eV above the valence-band top and 0.24 eV below the conduction-band bottom.", "Counting from the valence-band top, the study from r²SCAN's energies, in the same gap, has (+2/+1) at 1.66 eV; (+1/0) at 1.71 eV; (0/−2) at 3.31 eV; (−2/−3) at 3.82 eV. Not all of that study's levels are settled.", "At a charge of +2, its 4 nearest Be (at first 2.24 Å away) move about 0.55 Å outwards. At a charge of 0, its 4 nearest Be (at first 2.24 Å away) move about 0.2 Å inwards. At a charge of −2, one Be atom nearby moves 2.1 Å, into the empty site, and then has 3 Be at 2.04 to 2.29 Å. At a charge of −3, with one unpaired electron and 80% of the atoms' spin on three Be, one Be atom nearby moves 2.3 Å, into the empty site, and then has 3 Be at 2.04 to 2.11 Å.", "That near the conduction-band bottom, and at so high a charge, (−2/−3) may not lie in the gap at all, given the error of the correction for the cell's size. At a charge of −3 the defect has more electrons than its kind usually holds. The extra electrons may be trapped on the host's atoms beside it, and no run shows whether they would be lower if trapped far away.", "At a charge of −2 and −3 it has in effect become Be on Se's site beside a vacancy of Be. No barrier to that change was calculated, so a plain vacancy may persist, with other levels. Only the nearest neighbours are listed, so longer bonds may be left out.", "HSE06 often makes so wide a gap too narrow, by a few tenths of an eV or, in the widest, by over 2 eV, so levels may lie further from one edge or both than is given, and one just inside the true gap may be missed.", "The remaining notes are on the crystal's structure and ground state.", "The crystal lies 7 meV per atom above another structure of this formula, one from the Materials Project in space group F-43m."]}, "run_times": {"this_property": ["Our DFT code, r²SCAN single point (4 atoms, 196 k-points): 4 s on 4 vCPUs (Intel Xeon).", "Our DFT code, HSE06 single point with band energies (4 atoms, 75 k-points, bands at 4 k-points): 7 s on 16 vCPUs (AMD EPYC).", "Our DFT code, r²SCAN single point with band energies (4 atoms, 320 k-points, bands at 4 k-points): 4 s on 4 vCPUs (Intel Xeon).", "Our DFT code, r²SCAN DFPT Γ-point phonons, permittivity and Born charges with their ground state (4 atoms, 196 k-points, further k-points of its own for the field's response): 19 s on 4 vCPUs (AMD EPYC).", "pydefect, finite-size charge corrections, 29 runs: 2 to 4 s each on 4 vCPUs, summing to 86 s.", "Its runs, timed or not, include those on the perfect crystal, and the semilocal search for the defect's structures."]}}